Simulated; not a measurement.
{"material": "amorphous Y₀.₉La₀.₁O₁.₅ on Si₃Ge", "family": "amorphous insulators on silicon, germanium and other cubic channels", "design": {"channel": "Si3Ge", "host": "Y", "guest": "La", "share": 0.1, "nitrogen": 0}, "what": "one cell of amorphous Y₀.₉La₀.₁O₁.₅", "formula": "La4Y36O60", "method": "Quenched from the melt with the learned potential PET-MAD, which also gave the vibrations, and relaxed with its cell in r²SCAN (our DFT code). The gap with vibrations is from one snapshot, so its difference from the gap at rest is noisy. A gap is at Γ. It passes over one filled level for every 20 anions, and up to as many empty ones that are spread over fewer than ten atoms. The optical permittivity is from r²SCAN in VASP.", "check_against_measurements": {"summary": "This method failed its check, against internal photoemission from one group on 12 channels and photoemission from seven groups on silicon. Between channels, a change in the insulator's conduction edge over the channel's valence edge was 0.68 eV off (root mean square), where 0.5 was allowed and predicting no change gives 0.70. A change of insulator was 0.69 eV off for electrons, against 0.64, and 0.87 for holes, against 0.92. Without silica, both were about twice as far off as predicting no change. Against internal photoemission, the conduction edges of insulators other than silica lay 0.5 eV too low on silicon, on average, and 0.5 eV too high on germanium. Barriers for holes were 0.7 eV too high on average, and Al₂O₃'s and HfO₂'s on silicon 0.9 to 2.3 eV too high. Nine of the alloy channels weren't compared, SiGe among them. The channel's gap, which the barrier for electrons subtracts, is unchecked, as are the density, the permittivity and the bonds.", "properties": {}}, "caveats": ["By our own rule, a cell is partly crystallised if its cations' strongest Bragg peak is over half a perfect crystal's. Glassy ones have 0.15 to 0.4 of it, and some lie between.", "The hybrid's gaps of these glasses can miss those of real films by about 2 eV either way. Silica's is 9.9 eV against a measured 8.9 (Afanas'ev and Stesmans, 2000)."], "quench_ps": 13.8, "partly_crystallised": false, "density_g_cm3": 4.849, "optical_permittivity_zz": 3.685, "gap_ev": {"r2scan": 3.504, "hse06": 4.479, "dielectric_dependent_pbe0": 5.397, "dielectric_dependent_pbe0_with_vibrations": 5.123}, "cations": {"La": {"anions_around": 6.25, "median_bond_angstrom": 2.433}, "Y": {"anions_around": 5.889, "median_bond_angstrom": 2.284}}, "largest_force_left_ev_angstrom": 0.026, "structure_from_learned_potential": {"lattice_angstrom": [[11.742, 0.0, 0.0], [0.0, 11.742, 0.0], [0.0, 0.0, 11.742]], "sites_fractional": [["Y", 0.7181, 0.4884, 0.5643], ["Y", 0.3927, 0.8474, 0.8723], ["O", 0.2079, 0.932, 0.8993], ["La", 0.0774, 0.088, 0.249], ["Y", 0.66, 0.6601, 0.8074], ["O", 0.4038, 0.172, 0.3714], ["Y", 0.3927, 0.2711, 0.1973], ["Y", 0.9991, 0.8036, 0.3275], ["O", 0.5507, 0.5818, 0.9495], ["O", 0.5519, 0.1645, 0.5924], ["Y", 0.5805, 0.7286, 0.0888], ["O", 0.8506, 0.3958, 0.6461], ["Y", 0.6943, 0.7484, 0.4574], ["Y", 0.9029, 0.3958, 0.82], ["O", 0.0208, 0.7297, 0.5064], ["O", 0.0365, 0.9093, 0.6868], ["O", 0.2047, 0.2629, 0.2201], ["Y", 0.0879, 0.8788, 0.0404], ["O", 0.7263, 0.05, 0.0294], ["O", 0.3081, 0.4948, 0.7993], ["Y", 0.8722, 0.5039, 0.2698], ["Y", 0.0786, 0.0494, 0.8023], ["Y", 0.9216, 0.7569, 0.6841], ["O", 0.5932, 0.833, 0.9148], ["O", 0.8879, 0.1358, 0.206], ["O", 0.5217, 0.3891, 0.1015], ["O", 0.4553, 0.7526, 0.7233], ["O", 0.8194, 0.8442, 0.3614], ["Y", 0.3312, 0.8445, 0.2127], ["O", 0.107, 0.1922, 0.4306], ["Y", 0.6941, 0.431, 0.0249], ["O", 0.4127, 0.412, 0.3246], ["La", 0.5892, 0.4969, 0.2786], ["O", 0.3202, 0.2899, 0.0145], ["La", 0.7743, 0.2386, 0.3393], ["Y", 0.9656, 0.2686, 0.5598], ["Y", 0.8889, 0.1479, 0.0228], ["Y", 0.2813, 0.0972, 0.9971], ["O", 0.7488, 0.963, 0.7145], ["Y", 0.154, 0.8577, 0.5591], ["O", 0.7643, 0.8163, 0.0722], ["O", 0.0386, 0.4329, 0.1822], ["Y", 0.8645, 0.6739, 0.0278], ["Y", 0.127, 0.5788, 0.5499], ["Y", 0.1287, 0.6016, 0.1682], ["Y", 0.6981, 0.0492, 0.5648], ["O", 0.9737, 0.9236, 0.1834], ["O", 0.0276, 0.2231, 0.7317], ["O", 0.3072, 0.9681, 0.6124], ["O", 0.7986, 0.5338, 0.9011], ["O", 0.5778, 0.8959, 0.1991], ["O", 0.7485, 0.3817, 0.2005], ["O", 0.3552, 0.4658, 0.5404], ["O", 0.1676, 0.771, 0.2171], ["O", 0.5881, 0.9089, 0.49], ["O", 0.4075, 0.8185, 0.0473], ["O", 0.593, 0.5167, 0.7008], ["Y", 0.2607, 0.0911, 0.4634], ["Y", 0.4552, 0.3097, 0.491], ["O", 0.9329, 0.3744, 0.393], ["O", 0.5115, 0.6631, 0.4857], ["Y", 0.1491, 0.5817, 0.8726], ["O", 0.4396, 0.0953, 0.1458], ["O", 0.0836, 0.163, 0.0225], ["O", 0.1733, 0.5497, 0.358], ["O", 0.8329, 0.7503, 0.8481], ["Y", 0.3582, 0.584, 0.3897], ["Y", 0.7818, 0.9504, 0.2108], ["O", 0.2157, 0.9846, 0.1368], ["O", 0.2395, 0.5208, 0.0386], ["O", 0.6274, 0.3738, 0.4408], ["O", 0.1124, 0.397, 0.5687], ["O", 0.3108, 0.2239, 0.5957], ["O", 0.056, 0.6283, 0.7198], ["O", 0.2441, 0.1605, 0.8147], ["O", 0.4495, 0.6626, 0.2366], ["O", 0.0816, 0.4134, 0.8773], ["O", 0.7182, 0.5899, 0.1295], ["Y", 0.772, 0.9192, 0.89], ["Y", 0.4317, 0.8268, 0.5436], ["O", 0.2745, 0.7016, 0.5438], ["O", 0.8332, 0.1574, 0.5094], ["O", 0.0605, 0.6929, 0.9979], ["O", 0.9528, 0.6585, 0.2096], ["Y", 0.5515, 0.996, 0.0414], ["O", 0.8166, 0.2998, 0.9486], ["Y", 0.1402, 0.3383, 0.0518], ["Y", 0.1954, 0.3192, 0.7218], ["Y", 0.4234, 0.5744, 0.6668], ["La", 0.4135, 0.1061, 0.7159], ["O", 0.7577, 0.6799, 0.6211], ["O", 0.4349, 0.027, 0.8986], ["O", 0.7448, 0.5777, 0.3917], ["O", 0.9515, 0.9881, 0.9281], ["Y", 0.1194, 0.366, 0.3537], ["O", 0.686, 0.0697, 0.3353], ["O", 0.3637, 0.9195, 0.3843], ["Y", 0.5147, 0.0193, 0.3291], ["Y", 0.4016, 0.4627, 0.9732], ["O", 0.1169, 0.9509, 0.4077]]}, "structure_after_r2scan": {"lattice_angstrom": [[11.68, 0.278, 0.16], [0.278, 11.815, 0.1], [0.16, 0.1, 11.713]], "sites_fractional": [["Y", 0.7133, 0.4876, 0.5649], ["Y", 0.3983, 0.8476, 0.8776], ["O", 0.2146, 0.9318, 0.902], ["La", 0.0715, 0.0923, 0.2481], ["Y", 0.665, 0.6584, 0.8086], ["O", 0.4066, 0.1722, 0.3719], ["Y", 0.3933, 0.2711, 0.1967], ["Y", 0.9989, 0.8044, 0.3265], ["O", 0.55, 0.5862, 0.9565], ["O", 0.5564, 0.1528, 0.5921], ["Y", 0.5842, 0.7297, 0.092], ["O", 0.8457, 0.3934, 0.648], ["Y", 0.6938, 0.7448, 0.4568], ["Y", 0.9041, 0.3957, 0.8179], ["O", 0.0189, 0.7366, 0.5059], ["O", 0.0398, 0.9126, 0.6864], ["O", 0.2051, 0.2627, 0.2209], ["Y", 0.09, 0.8784, 0.042], ["O", 0.7259, 0.0499, 0.0225], ["O", 0.3115, 0.5004, 0.8026], ["Y", 0.8694, 0.5058, 0.2663], ["Y", 0.0865, 0.045, 0.7982], ["Y", 0.9104, 0.774, 0.6762], ["O", 0.5997, 0.8307, 0.9109], ["O", 0.8778, 0.1351, 0.2028], ["O", 0.5222, 0.3881, 0.1027], ["O", 0.448, 0.7541, 0.7236], ["O", 0.817, 0.8479, 0.3665], ["Y", 0.3264, 0.8496, 0.2173], ["O", 0.1043, 0.1932, 0.4317], ["Y", 0.6945, 0.4345, 0.0263], ["O", 0.4088, 0.41, 0.3268], ["La", 0.5854, 0.496, 0.2807], ["O", 0.3235, 0.2897, 0.0131], ["La", 0.7708, 0.2395, 0.3437], ["Y", 0.9627, 0.2666, 0.5603], ["Y", 0.8869, 0.1471, 0.0191], ["Y", 0.2809, 0.0993, 0.9985], ["O", 0.7764, 0.9298, 0.6951], ["Y", 0.1514, 0.8585, 0.5531], ["O", 0.7713, 0.82, 0.0677], ["O", 0.0398, 0.4381, 0.1828], ["Y", 0.8691, 0.6729, 0.0254], ["Y", 0.1232, 0.5805, 0.5527], ["Y", 0.1298, 0.6022, 0.1697], ["Y", 0.7074, 0.0359, 0.5539], ["O", 0.9727, 0.9267, 0.1834], ["O", 0.0276, 0.2239, 0.7331], ["O", 0.2978, 0.9685, 0.61], ["O", 0.7995, 0.5351, 0.9014], ["O", 0.5876, 0.8962, 0.202], ["O", 0.7482, 0.384, 0.2025], ["O", 0.3541, 0.4665, 0.5469], ["O", 0.1682, 0.771, 0.211], ["O", 0.5836, 0.9043, 0.4931], ["O", 0.417, 0.8315, 0.0555], ["O", 0.5933, 0.5167, 0.709], ["Y", 0.2602, 0.0924, 0.4605], ["Y", 0.4528, 0.3067, 0.4914], ["O", 0.9282, 0.3718, 0.3918], ["O", 0.5107, 0.6577, 0.489], ["Y", 0.1471, 0.5831, 0.8693], ["O", 0.4381, 0.0935, 0.1476], ["O", 0.0808, 0.1685, 0.0288], ["O", 0.1709, 0.5503, 0.3592], ["O", 0.8381, 0.7465, 0.8479], ["Y", 0.3538, 0.5838, 0.3937], ["Y", 0.7818, 0.9528, 0.2094], ["O", 0.2128, 0.9866, 0.1375], ["O", 0.2382, 0.518, 0.0377], ["O", 0.6239, 0.3737, 0.4457], ["O", 0.1056, 0.3983, 0.5674], ["O", 0.3078, 0.2216, 0.5925], ["O", 0.0567, 0.6347, 0.719], ["O", 0.2437, 0.1607, 0.8162], ["O", 0.4503, 0.6645, 0.2405], ["O", 0.0821, 0.4153, 0.8752], ["O", 0.7228, 0.5917, 0.1303], ["Y", 0.7783, 0.9161, 0.8867], ["Y", 0.4277, 0.8238, 0.543], ["O", 0.2725, 0.701, 0.5397], ["O", 0.835, 0.1547, 0.5121], ["O", 0.0628, 0.6954, 0.9995], ["O", 0.9515, 0.6618, 0.2132], ["Y", 0.5525, 0.9945, 0.0407], ["O", 0.8151, 0.3019, 0.9468], ["Y", 0.1402, 0.341, 0.0514], ["Y", 0.191, 0.3181, 0.7211], ["Y", 0.4243, 0.5766, 0.6676], ["La", 0.4109, 0.0971, 0.7099], ["O", 0.7554, 0.6752, 0.6207], ["O", 0.438, 0.0264, 0.8974], ["O", 0.7398, 0.5757, 0.391], ["O", 0.9558, 0.9888, 0.9251], ["Y", 0.1179, 0.3679, 0.3561], ["O", 0.6857, 0.0685, 0.3455], ["O", 0.3633, 0.9221, 0.3851], ["Y", 0.5163, 0.016, 0.3314], ["Y", 0.4036, 0.4625, 0.9719], ["O", 0.1159, 0.9513, 0.3989]]}, "run_times": ["r²SCAN and HSE06 on the channel's crystal in our DFT code (8 atoms): 120 s on 16 vCPUs (Intel Xeon).", "melt, quench and vibrations of the glass with PET-MAD, 6 runs (100 atoms): 885 to 1,551 s each on 4 vCPUs (AMD EPYC, Intel Xeon).", "r²SCAN relaxation of the glass in our DFT code, 6 runs (100 atoms): 104 to 495 s each on 16 vCPUs (AMD EPYC, Intel Xeon).", "levels of the glass in our DFT code, once with HSE06 and twice with dielectric-dependent PBE0, 6 runs (100 atoms): 211 to 516 s each on 16 vCPUs (AMD EPYC, Intel Xeon).", "melt and quench of the insulator on the channel with PET-MAD, 10 runs (214 atoms): 561 to 1,478 s each on 16 vCPUs (AMD EPYC, Intel Xeon).", "r²SCAN relaxation of the stack in our DFT code, 10 runs (214 atoms): 145 to 557 s each on 16 vCPUs (AMD EPYC, Intel Xeon)."]}